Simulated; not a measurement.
{"formula": "V4MoMn5", "space_group": "P4/mmm", "property": "orbital make-up of the electronic states", "method": {"name": "r²SCAN, with Löwdin's projections of the states", "program": "our DFT code", "known_error": "In our tests on 61 crystals, our DFT code and VASP agreed within 0.05 eV on a centre and 1 point on a share nine times in ten, but another choice of orbitals often changes a share by 10 to 60% of itself, and typically moves a centre by 0.1 eV, or by 0.3 for an early metal's d and 0.7 for a metal's p."}, "notes": ["Our DFT code projects the states on free atoms' orbitals, made orthogonal by Löwdin's method, and our own script averages over energy, so counts and shares are approximate.", "A shell's centre is the mean energy of the middle 80% of its filled states, over all its element's atoms, and its marks are the means around their 10% and 90% points. Its count includes its share of the bonds, so a formally empty shell has one too.", "Energies are from the Fermi level, and states are counted down to −12 eV, or −17 for V 3d and Mo 4d. A shell may have gaps between its marks, so its centre is a mean and needn't be a level. Weight in a distant band can pull a mark far out, and the centre too.", "Densities of states are of both spins, and are converged to about 5%, except beside narrow peaks and in dips. Those at the Fermi level are averaged over about 0.1 eV, so beside a steep edge they take in its tail.", "The rest of the states lies in shells that aren't named, such as most elements' outer s, or in no orbital, as between the atoms. Most metals' empty p shells aren't projected on, so their neighbours' counts and shares take in part of that weight.", "The remaining notes are on the crystal's structure and ground state.", "r²SCAN can give a metal moments that are too large, or that the real one lacks, and can choose the wrong order.", "r²SCAN's large moments on V made several metals' volumes over 5% too large in our tests."], "values": {"filled_shells": {"V 3d": {"electrons_per_atom": 3.9, "centre_eV": -1.98, "lower_mark_eV": -3.7, "upper_mark_eV": -0.6}, "Mo 4d": {"electrons_per_atom": 5.4, "centre_eV": -2.53, "lower_mark_eV": -4.4, "upper_mark_eV": -0.5}, "Mn 3d": {"electrons_per_atom": 5.8, "centre_eV": -2.47, "lower_mark_eV": -3.8, "upper_mark_eV": -1.0}}, "states_at_the_fermi_level_per_eV_per_atom": 0.71, "mean_states_per_eV_per_atom_in_ranges_from_the_fermi_level": {"−1.5 to 0 eV": 1.01, "−0.3 to 0 eV": 0.64, "0 to 0.3 eV": 0.6, "0 to 1.5 eV": 0.81}, "shares_at_the_fermi_level_percent": {"V 3d": 35, "Mn 3d": 30, "Mo 4d": 17, "the rest": 18}, "states_at_the_fermi_level_per_eV_per_atom_of_its_element": {"V 3d": 0.61, "Mo 4d": 1.2, "Mn 3d": 0.43}}, "structure": {"cell": {"a": 2.97, "c": 15.155}, "sites": [["V", "2g", 0, 0, 0.2036], ["V", "2g", 0, 0, 0.4012], ["Mo", "1a", 0, 0, 0], ["Mn", "1d", 0.5, 0.5, 0.5], ["Mn", "2h", 0.5, 0.5, 0.1065], ["Mn", "2h", 0.5, 0.5, 0.3031]], "relaxed_in": "r²SCAN", "starting_structure": "a calculated one from the Alexandria database"}, "ground_state": {"method": "r²SCAN", "program": "our DFT code", "energy_above_hull_meV_per_atom": 52, "magnetic_order": "ferrimagnetic"}, "notes_on_the_results": {"notes": ["Within 1.5 eV of the Fermi level the density of states, per eV and atom and averaged over about 0.1 eV, is highest (1.72) at the upper end of that range. Within 1.5 eV of the Fermi level it is lowest (0.44) at +0.35 eV."]}, "run_times": {"this_property": ["Our DFT code, r²SCAN single point with density of states (10 atoms, 432 k-points, 2,420-point k-mesh for the density of states, spin-polarised): 45 s on 16 vCPUs (AMD EPYC)."]}}